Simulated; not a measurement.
{"formula": "AgTaWO6", "space_group": "R3", "property": "electric field gradients and quadrupole couplings", "method": {"name": "r²SCAN", "program": "dft", "known_error": "In our tests on 74 crystals, 83 quadrupole couplings of various elements lay typically 10% from the measured ones, and within 25% four times in five, though small ones can be far off."}, "notes": ["The gradients are for atoms at rest. Vzz is the tensor's principal value of largest size. A coupling is the size of eQVzz/h, for the isotope's tabulated quadrupole moment Q (Stone, IAEA, INDC(NDS)-0833, 2021). A site's number counts its element's sites in the structure's order.", "Spin–orbit coupling is left out, which can move the gradients at and beside Ta and W. In our tests it moved some heavy elements' by next to nothing, and Bi's in Bi₂Se₃ by over half.", "We haven't compared a gradient at W with measurement, so the known error doesn't cover it.", "The remaining notes are on the crystal's structure and ground state.", "r²SCAN puts Cu's and Ag's filled d levels too high, so such a compound's gap is typically 0.8 to 1.5 eV too narrow, and can close.", "With spin–orbit coupling a gap in r²SCAN is usually too narrow, so it needn't be nearer the real one than the gap without."], "caution": "Some of these results are doubtful; see the notes after them.", "structure": {"cell": {"a": 5.444, "c": 13.562}, "sites": [["Ag", "3a", 0, 0, 0], ["Ta", "3a", 0, 0, 0.2574], ["W", "3a", 0, 0, 0.7561], ["O", "9b", 0.0035, 0.462, 0.4923], ["O", "9b", 0.1174, 0.777, 0.329]], "relaxed_in": "r²SCAN", "starting_structure": "a calculated one, made by putting other elements into a structure from the Materials Project or the Crystallography Open Database and relaxing it with the learned potential PET-OMat"}, "values": {"sites": {"Ag": {"Vzz_1e21_V_per_m2": 3.74, "asymmetry": 0.0}, "Ta": {"Vzz_1e21_V_per_m2": 4.33, "asymmetry": 0.0, "isotope": "181Ta", "quadrupole_coupling_size_MHz": 332, "highest_NQR_line_MHz": 71.1}, "W": {"Vzz_1e21_V_per_m2": 5.38, "asymmetry": 0.0}, "O1": {"Vzz_1e21_V_per_m2": 2.45, "asymmetry": 0.79, "Vzz_axis": "at 19° to its shortest bond (to W)", "isotope": "17O", "quadrupole_coupling_size_MHz": 1.52, "highest_NQR_line_MHz": 0.415}, "O2": {"Vzz_1e21_V_per_m2": -3.03, "asymmetry": 0.88, "Vzz_axis": "at 84° to its shortest bond (to Ta)", "isotope": "17O", "quadrupole_coupling_size_MHz": 1.88, "highest_NQR_line_MHz": 0.506}}}, "ground_state": {"method": "r²SCAN", "program": "dft", "energy_above_hull_meV_per_atom": 26, "magnetic_order": "none"}, "notes_on_the_results": {"notes": ["By Löwdin's projections, O1's p orbital along the axis of Vzz holds 1.59 electrons, and the two across it 1.66 each on average; O2's p orbital along the axis of Vzz holds 1.69 electrons, and the two across it 1.63 each on average. These counts move charge from anions to cations, so they compare only between sites with like neighbours, and to about 0.03 electron. In our tests an imbalance of under 0.2 electron followed the gradient poorly.", "Where the asymmetry is near 1, Vzz's sign and axis say little."]}, "run_times": {"this_property": ["r²SCAN single point with electric field gradients (9 atoms, 7×7×7 k-mesh): 14 s on 4 vCPUs (AMD EPYC).", "r²SCAN single point (9 atoms, 7×7×7 k-mesh): 15 s on 4 vCPUs (AMD EPYC).", "Together these used 1.9 vCPU-minutes."]}}